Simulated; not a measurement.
{"formula": "CaMn4O8", "space_group": "P-1", "property": "refractive index and optical absorption", "method": {"name": "r²SCAN+U by independent particles, moved to HSE06's gap, without excitons, local fields, phonons or spin–orbit coupling", "program": "dft", "known_error": "We have no test on magnets, and in our tests on 54 other crystals with direct gaps over 1.2 eV, it missed the refractive index measured below the gap by 3% on average."}, "notes": ["The onsets share the error of HSE06's gap. In our tests on 44 magnetic insulators of 3d metals, HSE06 missed the measured gap, mostly an edge of absorption, by 0.7 eV on average, and was usually too wide.", "Coordinates of k are in the reciprocal axes of the conventional cell.", "The remaining notes are on the crystal's structure and ground state.", "In our tests on oxides, the gap in r²SCAN with a U missed measured ones by 0.5 eV on average, and was about as often too wide as too narrow.", "r²SCAN+U can choose the wrong magnetic order, or give one to a crystal that really has none."], "caution": "Some of these results are doubtful; see the notes after them.", "values": {"refractive_index_at_long_wavelengths": 2.13, "electronic_permittivity": 4.52, "refractive_index_at_589_nm": 2.23, "refractive_index_at_589_nm_by_polarisation": {"nearly perpendicular to the ac plane": 1.96, "at 48° from c": 2.29, "at 20° from a": 2.42}, "birefringence_at_long_wavelengths": 0.383, "birefringence_at_589_nm": 0.467, "abbe_number": null, "onset_of_direct_absorption_at_1_per_μm_eV": 2.78, "onset_above_band_gap_eV": 0.5, "onset_of_direct_absorption_at_10_per_μm_eV": 4.22, "direct_absorption_at_589_nm_per_μm": 0, "efficiency_of_an_ideal_solar_cell_0.5_μm_thick_by_direct_absorption_percent": 6.9}, "structure": {"cell": {"a": 5.714, "b": 5.831, "c": 5.835, "alpha": 89.64, "beta": 62.7, "gamma": 74.29}, "sites": [["Ca", "1a", 0, 0, 0], ["Mn", "2i", 0.0009, 0.4982, 0.746], ["Mn", "2i", 0.491, 0.5233, 0.2549], ["O", "2i", 0.2131, 0.3151, 0.9058], ["O", "2i", 0.2199, 0.3333, 0.399], ["O", "2i", 0.2454, 0.6897, 0.1365], ["O", "2i", 0.2523, 0.6807, 0.6515]], "relaxed_in": "r²SCAN+U (U = 1.7 eV on Mn)", "starting_structure": "a calculated one from the Materials Project"}, "ground_state": {"method": "r²SCAN+U", "program": "dft", "energy_above_hull_meV_per_atom": 43, "magnetic_order": "antiferromagnetic"}, "notes_on_the_results": {"notes": ["Every transition is moved up by 1.29 eV, which makes the least direct gap 2.46 eV, as in HSE06. The band gap in HSE06 is 2.28 eV, and without phonons nothing is absorbed between the two.", "The transition across r²SCAN+U's least direct gap, at the zone-boundary point k = (0.5, 0, 0.5), is forbidden or nearly so: its Kane energy 2|p|²/m is under 0.01 eV. The first transition at that point whose mean Kane energy is 1 eV or more lies 2.65 eV higher.", "Direct absorption that is under 1 per μm, but can still matter in a thick piece, begins at the least direct gap of 2.46 eV.", "Some polarisation reaches 1 per μm at 2.76 eV, and at 4.05 eV all of them do, a spread of 1.29 eV. The first polarisation lies at 44° from c and the last nearly perpendicular to the ac plane, 82° apart.", "Up to 9 eV, the mean ε₂, smoothed by 0.1 eV, has peaks of 3.9 at 4.5 eV, 5.7 at 5.2 eV, 5.6 at 6.4 eV and 5.2 at 7.6 eV.", "The mean index rises by 0.1066 from 656 to 486 nm, for an Abbe number of 11.6, which doesn't count, since the crystal absorbs at or near those wavelengths.", "Sunlight (AM1.5G) offers 9.3 mA/cm² above the band gap of 2.28 eV, of which a film 500 nm thick on a mirror, with no reflection at its front, absorbs 3.8 by direct transitions. With only the radiative loss of a perfect absorber with that gap, a film's efficiency would be 6.9%. That is as uncertain as the absorption near the edge.", "The shift exceeds the gap that it corrects, so the strength of the absorption near the edge is uncertain. Where that absorption is strong, the index is uncertain too, even at long wavelengths. In a magnet one shift for all transitions is crude, and those within an ion's own shell, which colour many such crystals, are missing."]}, "run_times": {"this_property": ["HSE06 single point with band energies (13 atoms, 48 k-points, bands at 5 k-points, spin-polarised): 55 s on 16 vCPUs (AMD EPYC).", "r²SCAN+U single point with independent-particle optics (13 atoms, 252 k-points, 122 bands, k·p interpolation between the k-points, spin-polarised): 2.3 min on 16 vCPUs (AMD EPYC).", "r²SCAN+U single point with independent-particle optics (13 atoms, 252 k-points, 1 k-point for the optics, 42 empty bands, spin-polarised): 56 s on 16 vCPUs (AMD EPYC).", "Together these used 67 vCPU-minutes."]}}